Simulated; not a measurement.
{"formula": "Sr2Rh3PdSn4", "space_group": "P-4m2", "property": "orbital make-up of the electronic states", "method": {"name": "r²SCAN, with Löwdin's projections of the states", "program": "our DFT code", "known_error": "In our tests on 61 crystals, our DFT code and VASP agreed within 0.05 eV on a centre and 1 point on a share nine times in ten, but another choice of orbitals often changes a share by 10 to 60% of itself, and typically moves a centre by 0.1 eV, or by 0.3 for an early metal's d and 0.7 for a metal's p."}, "notes": ["Our DFT code projects the states on free atoms' orbitals, made orthogonal by Löwdin's method, and our own script averages over energy, so counts and shares are approximate.", "A shell's centre is the mean energy of the middle 80% of its filled states, over all its element's atoms, and its marks are the means around their 10% and 90% points. Its count includes its share of the bonds, so a formally empty shell has one too.", "Energies are from the Fermi level, and states are counted down to −12 eV, or −17 for Sn 5s and Sn 5p. A shell may have gaps between its marks, so its centre is a mean and needn't be a level. Weight in a distant band can pull a mark far out, and the centre too.", "Densities of states are of both spins, and are converged to about 5%, except beside narrow peaks and in dips. Those at the Fermi level are averaged over about 0.1 eV, so beside a steep edge they take in its tail.", "The rest of the states lies in shells that aren't named, such as most elements' outer s, or in no orbital, as between the atoms. Most metals' empty p shells aren't projected on, so their neighbours' counts and shares take in part of that weight.", "The empty d shell of Sr is projected on for the shares, and not for the counts.", "The d shell of Sr is wide enough to take in part of the neighbours' states, so its weight at the Fermi level can be too high.", "These states are calculated without spin–orbit coupling, which would split Sn 5p."], "structure": {"cell": {"a": 4.645, "c": 10.436}, "sites": [["Sr", "2g", 0, 0.5, 0.2439], ["Rh", "1a", 0, 0, 0], ["Rh", "2g", 0, 0.5, 0.6263], ["Pd", "1b", 0.5, 0.5, 0], ["Sn", "1c", 0.5, 0.5, 0.5], ["Sn", "1d", 0, 0, 0.5], ["Sn", "2g", 0, 0.5, 0.8768]], "relaxed_in": "r²SCAN", "starting_structure": "a calculated one from the Alexandria database"}, "values": {"filled_shells": {"Rh 4d": {"electrons_per_atom": 8.6, "centre_eV": -2.28, "lower_mark_eV": -3.9, "upper_mark_eV": -1.0}, "Pd 4d": {"electrons_per_atom": 9.4, "centre_eV": -3.37, "lower_mark_eV": -4.4, "upper_mark_eV": -2.1}, "Sn 5s": {"electrons_per_atom": 1.5, "centre_eV": -7.76, "lower_mark_eV": -9.2, "upper_mark_eV": -3.4}, "Sn 5p": {"electrons_per_atom": 2.8, "centre_eV": -2.96, "lower_mark_eV": -5.2, "upper_mark_eV": -0.5}}, "states_at_the_fermi_level_per_eV_per_atom": 0.67, "mean_states_per_eV_per_atom_in_ranges_from_the_fermi_level": {"−1.5 to 0 eV": 0.55, "−0.3 to 0 eV": 0.63, "0 to 0.3 eV": 0.58, "0 to 1.5 eV": 0.47}, "shares_at_the_fermi_level_percent": {"Rh 4d": 35, "Sn 5p": 33, "Sr 4d": 16, "Pd 4d": 5, "Sn 5s": 4, "the rest": 7}, "states_at_the_fermi_level_per_eV_per_atom_of_its_element": {"Sr 4d": 0.52, "Rh 4d": 0.78, "Pd 4d": 0.34, "Sn 5s": 0.067, "Sn 5p": 0.55}}, "ground_state": {"method": "r²SCAN", "program": "our DFT code", "energy_above_hull_meV_per_atom": 15, "magnetic_order": "none"}, "notes_on_the_results": {"notes": ["Within 1.5 eV of the Fermi level the density of states, per eV and atom and averaged over about 0.1 eV, is highest (0.87) at the lower end of that range. Within 1.5 eV of the Fermi level it is lowest (0.36) at +1.40 eV."]}, "run_times": {"this_property": ["Our DFT code, r²SCAN single point with density of states, 2 runs (10 atoms, 256 k-points, 1,372-point k-mesh for the density of states): 39 to 42 s each on 16 vCPUs (AMD EPYC).", "Of these, the runs added for the analysis of the shells (methods run: r²SCAN) used 10 vCPU-minutes.", "Of these, the runs added for the analysis of the Fermi level (methods run: r²SCAN) used 11 vCPU-minutes.", "A calculation may also rest on runs that weren't added for it."]}}